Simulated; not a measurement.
{"formula": "CaYAsSe", "space_group": "R3m", "property": "spin–orbit splittings at the band edges", "method": {"name": "r²SCAN with spin–orbit coupling", "program": "dft", "known_error": "In our tests on 11 semiconductors with no atom heavier than tellurium, r²SCAN's split-off energies were typically 5% under the measured ones (in Carrier and Wei, arXiv:cond-mat/0403409), while its gaps are usually too narrow, and its spin splittings have had only one test against measurement (Sakano et al., arXiv:1205.3005)."}, "notes": ["The bands, and so the gap, were made self-consistent with spin–orbit coupling, with no atom moved.", "Coordinates of k are in the reciprocal axes of the conventional cell."], "caution": "The crystal's structure or ground state is in some doubt; see the notes after the results.", "structure": {"cell": {"a": 4.145, "c": 20.466}, "sites": [["Ca", "3a", 0, 0, 0], ["Y", "3a", 0, 0, 0.4921], ["As", "3a", 0, 0, 0.7506], ["Se", "3a", 0, 0, 0.2446]], "relaxed_in": "r²SCAN+rVV10", "starting_structure": "a calculated one from the Alexandria database"}, "values": {"r²SCAN_gap_without_the_coupling_eV": 0.81, "r²SCAN_gap_with_the_coupling_eV": 0.71, "valence_top_at": "Γ", "conduction_bottom_at": "zone-boundary point k = (0, 0.5, 1)", "valence_split_off_energy_eV": 0.31, "valence_spin_splitting_meV": 0, "valence_spin_splitting_coefficient_α_eV_Å": "under 0.05", "conduction_spin_splitting_meV": 0, "conduction_spin_splitting_coefficient_α_eV_Å": 0.12}, "ground_state": {"method": "r²SCAN+rVV10", "program": "dft", "energy_above_hull_meV_per_atom": 79, "magnetic_order": "none"}, "notes_on_the_results": {"notes": ["Without the coupling, the valence edge at Γ has three levels within 257 meV. With it, the second pair of levels there lies 115 meV lower than the first, and the third 450 meV lower. That fits one threefold level which the crystal field has split, with a split-off energy of 313 meV, though the levels' orbitals weren't examined.", "Without the coupling, the conduction edge isn't a threefold level that lies clear of the other bands, so it gets no split-off energy.", "Spins at the valence edge: the band's two branches lie within 1 meV of each other. Near Γ they have no splitting that is linear in k, or one with a coefficient under 0.05 eV Å.", "Spins at the conduction edge: the band's two branches lie within 1 meV of each other. Near the zone-boundary point k = (0, 0.5, 1) they part by 2αk, with a linear coefficient α of 0.12 eV Å along [1 0 0] and next to nothing across it. The spins keep mostly to one axis, roughly along [1 3 −1]. Their component along it makes up 99% of their squared length, with each direction of k weighted by its splitting squared. The points that are equivalent to it, or nearly, have other axes, and over them all the share is 35%. Rashba's pattern makes up 55% of the spins' squared length, with the same weights.", "The remaining notes are on the crystal's structure and ground state.", "At its size, the gap in r²SCAN+rVV10 is typically 20 to 40% too narrow, by our tests, and can be under half the real one."]}, "run_times": {"this_property": ["r²SCAN single point, 2 runs (4 atoms): 7 s (108 k-points) and 10 s (392 k-points) on 4 vCPUs (AMD EPYC).", "r²SCAN single point with band energies, 2 runs (4 atoms, 256 k-points): 10 s (bands at 32 k-points) and 19 s (bands at 150 k-points) on 4 vCPUs (AMD EPYC).", "r²SCAN+SOC single point with band energies (4 atoms, 196 k-points, with a search for the band edges over many further k-points): 12 s on 16 vCPUs (AMD EPYC).", "Together these used 6.3 vCPU-minutes."]}}